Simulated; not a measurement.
{"formula": "Ti2PtCu", "space_group": "I4/mmm", "property": "Bader charges", "method": {"name": "r²SCAN, with Bader's analysis of the density", "program": "our DFT code", "known_error": "In our tests on over 100 crystals, our DFT code's and VASP's mean charges of an element differed by 0.01 e in the median, and by about 0.3 e at most, in perchlorates, where our DFT code's match a calculation with all the electrons."}, "notes": ["A Bader charge is not an oxidation state: in a salt it's usually smaller, and in an alloy it also counts how the atoms share the space.", "Our own script averages the atoms' charges, and gives any maximum of the density on a bond between two like atoms of a non-metal or metalloid to those atoms.", "Electrons between the atoms, as in an electride, count as an atom's unless the density has a maximum there.", "The values leave out spin–orbit coupling.", "The remaining notes are on the crystal's structure and ground state.", "r²SCAN can give a metal moments that are too large, or that the real one lacks, and can choose the wrong order."], "values": {"mean_charges_e": {"Ti": 1.27, "Pt": -1.91, "Cu": -0.62}, "mean_basin_volumes_Å3": {"Ti": 10.5, "Pt": 23.4, "Cu": 14.8}}, "structure": {"cell": {"a": 3.922, "c": 7.694}, "sites": [["Ti", "4d", 0, 0.5, 0.25], ["Pt", "2a", 0, 0, 0], ["Cu", "2b", 0, 0, 0.5]], "relaxed_in": "r²SCAN", "starting_structure": "a calculated one from the Alexandria database"}, "ground_state": {"method": "r²SCAN", "program": "our DFT code", "energy_above_hull_meV_per_atom": 74, "magnetic_order": "antiferromagnetic"}, "run_times": {"this_property": ["Our DFT code, r²SCAN single point with Bader charges (8 atoms, 1,728 k-points, spin-polarised): 18 s on 16 vCPUs (AMD EPYC)."]}}